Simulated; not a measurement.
{"formula": "La2RhGe3", "space_group": "P6/mmm", "property": "plasma frequency and Fermi velocity", "method": {"name": "r²SCAN", "program": "The DFT code and BoltzTraP2 26.3.1", "known_error": "In our tests on 28 metals, its plasma frequencies missed the measured ones by 13% in the median and were mostly too high, most of all in the magnets Fe and FeSn, at 1.7 and 2.6 times the measured."}, "notes": ["BoltzTraP2 interpolated the bands from 2976 irreducible k-points. The sums over the Fermi surface are at 300 K, without spin–orbit coupling. The plasma frequency is Drude's, unscreened. All electrons are taken to have one mean free path λ, which isn't calculated. Correlations that make electrons heavier are left out."], "caution": "The crystal's structure or ground state is in some doubt; see the notes after the results.", "structure": {"cell": {"a": 8.558, "c": 4.329}, "sites": [["La", "1a", 0, 0, 0], ["La", "3f", 0.5, 0, 0], ["Rh", "2d", "1/3", "2/3", 0.5], ["Ge", "6m", 0.1686, 0.3372, 0.5]], "relaxed_in": "r²SCAN", "starting_structure": "a calculated one, made by putting other elements into a structure from the Materials Project or the Crystallography Open Database and relaxing it with the learned potential PET-OMat"}, "values": {"plasma_frequency_eV": 2.67, "rms_fermi_velocity_1e5_m_per_s": 3.46, "resistivity_times_mean_free_path_1e-16_ohm_m2": 25.7, "lowest_plasma_frequency_eV": 2.4, "highest_plasma_frequency_eV": 3.13, "resistivity_times_mean_free_path_along_best_axis_1e-16_ohm_m2": 18.5, "resistivity_times_mean_free_path_along_worst_axis_1e-16_ohm_m2": 32.0}, "ground_state": {"method": "r²SCAN", "program": "dft", "energy_above_hull_meV_per_atom": 0, "magnetic_order": "none"}, "notes_on_the_results": {"notes": ["The plasma frequency is 2.40 eV in the ab plane and 3.13 along c, with a root mean square of 2.67. On their own k-mesh, these sums have 0.52 states per eV and atom at the Fermi level.", "The resistivity times λ is 32.0 × 10⁻¹⁶ Ω m² in the ab plane and 18.5 along c, with a harmonic mean of 25.7.", "The remaining notes are on the crystal's structure and ground state.", "Learned potentials relaxed some other structures of this formula and put them higher, and DFT didn't calculate them, so one may still be lower."]}, "run_times": {"this_property": ["r²SCAN single point with band energies (12 atoms, 225 k-points, bands at 42 k-points): 24 s on 4 vCPUs (AMD EPYC).", "r²SCAN single point with band energies, 11 runs (12 atoms, 225 k-points): from 10 s (bands at 80 k-points) to 85 s (bands at 1,488 k-points) on 16 vCPUs (AMD EPYC), summing to 6.2 min.", "BoltzTraP2, band interpolation and Boltzmann transport, 6 runs (12 atoms): from 3 s (5 bands, 42 irreducible k-points) to 92 s (6 bands, 2,976 irreducible k-points) on 4 vCPUs (AMD EPYC), summing to 2.0 min.", "Together these used 1.8 vCPU-hours."]}}